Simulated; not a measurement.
{"formula": "CsBa2Ta3O10", "space_group": "P4/mmm", "property": "point defect", "of": {"defect": "Sr on Cs's site"}, "method": {"name": "r²SCAN supercell at one k-point, searched from several starting structures in PBEsol, corrected for its size, and set against HSE06's band edges", "program": "VASP 6.6.1, with our DFT code for the band edges and the permittivity, and pydefect 0.10.1 for the correction"}, "notes": ["Charges from +1 to −1 were calculated, in a supercell of 128 atoms whose images lie 11.2 Å apart. There, at one mean-value k-point, away from Γ, VASP relaxed ten defect structures with PBEsol, and then, with r²SCAN, the best at each charge that the defect held. A relaxation stops, often at its first step in the second functional, once it is predicted to gain under 4 meV more in the first or 8 meV in the second, and that gain is counted. One that runs out of steps may have up to 50 meV left. The size correction (after Kumagai and Oba) uses a static permittivity of 15 to 35 by axis.", "Only the nearest neighbours are listed, so longer bonds may be left out. In such a compound of Ta, HSE06's gap may be too wide as well as too narrow, and the levels' depths err with it. The edges' error also passes into the formation energies of charged states, and of those with a shallow or localised carrier.", "The remaining notes are on the crystal's structure and ground state.", "The gap in r²SCAN is typically 20 to 30% too narrow, by our tests."], "caution": "Some of these results are doubtful; see the notes after them.", "values": {"host_band_gap_eV": 3.38, "stable_charges": [1, 0], "transition_levels": [{"charges": "+1/0", "above_valence_band_eV": 3.37, "below_conduction_band_eV": 0.01, "kind": "shallow donor"}], "formation_energy_with_fermi_level_at_valence_band_top_eV": {"+1": -2.63, "0": 0.74}, "formation_energy_with_fermi_level_in_mid_gap_eV": -0.94, "growth_for_these_energies": {"favours_the_defect": "most", "chemical_potentials_from_elements_at_0_K_eV": {"Sr": -2.47, "Cs": -0.67}, "in_equilibrium_with": ["elemental Ta", "solid Ba₅Ta₄O₁₅ from the Materials Project", "solid BaSrTa₂O₇ from the Materials Project"]}}, "structure": {"cell": {"a": 3.963, "c": 15.901}, "sites": [["Cs", "1a", 0, 0, 0], ["Ba", "2g", 0, 0, 0.3566], ["Ta", "1d", 0.5, 0.5, 0.5], ["Ta", "2h", 0.5, 0.5, 0.2109], ["O", "2e", 0, 0.5, 0.5], ["O", "2h", 0.5, 0.5, 0.1001], ["O", "2h", 0.5, 0.5, 0.376], ["O", "4i", 0, 0.5, 0.2357]], "relaxed_in": "r²SCAN", "starting_structure": "a calculated one, made by putting other elements into a structure from the Materials Project or the Crystallography Open Database and relaxing it with the learned potential PET-OMat"}, "ground_state": {"method": "r²SCAN", "program": "our DFT code", "energy_above_hull_meV_per_atom": 0, "magnetic_order": "none"}, "notes_on_the_results": {"notes": ["Aligned by the mean electrostatic potential, HSE06's valence-band top lies 0.73 eV below r²SCAN's, and its conduction-band bottom 0.22 eV above r²SCAN's, whose gap is 2.43 eV with the supercell's settings. These values leave out spin–orbit coupling, which hardly changes the ground state's gap. Unless it is said below, a deep level stays put while those edges move, so its depth changes by that edge's shift.", "The level (+1/0) is shallow: no deeper state of its electron was found by a search that began in PBEsol, and a hydrogen-like model with a calculated band mass of 0.44 free-electron masses binds it by under 0.01 eV.", "At a charge of +1, it has 4 O at 2.56 Å, where Cs had 8 O at 3.22 Å (of which 4 O are now 3.72 Å away), and lies 1.0 Å off the site.", "At a charge of −1 the extra electrons spread widely from each of the search's usual starting structures that settled in PBEsol, whose conduction band lies too low. So three distorted starting structures were relaxed again at a k-point where that band lies 1.02 eV higher. None gave a settled structure with those electrons localised in the gap. A DX centre isn't ruled out.", "O₂ is taken as no richer than at 1000 K and 1 bar, and all else is at 0 K. With the Fermi level less than 2.63 eV above the valence-band top its energy is below zero, so it would form until it had pushed the Fermi level back."], "on_the_method": {"known_error": "Twenty donors' levels were 0.15 eV from measured ones on average, but the seven deeper than 0.1 eV were 0.4 off and the worst 1.4; formation energies were 0.5 eV off for Schottky and Frenkel pairs, nearly all in halides, and a like calculation of neutral oxygen vacancies was 0.8 eV off."}}, "run_times": {"this_property": ["Our DFT code, HSE06 single point with band energies (16 atoms, 36 k-points, bands at 3 k-points): 77 s on 16 vCPUs (Intel Xeon).", "Our DFT code, r²SCAN single point with band energies (16 atoms, 98 k-points, bands at 4 k-points): 19 s on 4 vCPUs (Intel Xeon).", "Our DFT code, r²SCAN DFPT Γ-point phonons, permittivity and Born charges with their ground state (16 atoms, 64 k-points, further k-points of its own for the field's response): 50 s on 16 vCPUs (Intel Xeon).", "pydefect, finite-size charge corrections, 12 runs: 2 to 5 s each on 4 vCPUs, summing to 36 s.", "Its runs, timed or not, include those on the perfect crystal, and any on an element, but not those behind its hull of competing phases."]}}